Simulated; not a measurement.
{"formula": "Ca2BiNbO6", "space_group": "Cmc2_1", "property": "spontaneous polarisation and its reversal", "method": {"name": "r²SCAN, by the Berry phase along a path from a relaxed non-polar structure, at 0 K", "program": "The DFT code, with our own scripts for that structure, the path, the branch and the barrier", "known_error": "In our tests on 22 ferroelectric phases, the polarisation at 0 K was typically 28% from the one measured at finite temperature and usually too high, by half or more in all five with barriers under 5 meV per atom. At worst it was 6.6 times the measured one in SrBi₂Ta₂O₉ and 3.5 times in Sn₂P₂S₆, or 1.9 and 2.3 times other published values, which we took up only after seeing those misses. No measurement tests the barrier or the field."}, "notes": ["The polarisation by this route is the change from the reference, a non-polar structure halfway to the reversed crystal, on the one branch that the Berry phase follows over 7 points of a path from there to the crystal, which are interpolated and not relaxed. It is the charge that this route carries, and one that moves other atoms, or turns whole molecules, can give another size or the opposite sign.", "The reference was relaxed with its symmetry held, and is given with its own axes, origin and order of sites.", "The reference is the top of the path. Another route could be easier.", "The ideal field comes from the path's steepest slope of the energy against the polarisation, with the whole crystal turning over at once. Real crystals switch at far lower fields, by moving the walls between domains, if they don't break down first.", "Of four far references that were found, DFT was given only the one that a learned potential, PET-OMat, chose after relaxing each itself. No value here is the potential's.", "References were sought only in the crystal's primitive cell. An antipolar order that needs a larger cell wasn't tried, and could lie far lower, even below the crystal.", "Where a cation has a lone pair, as Pb, Bi and Sn can, r²SCAN can greatly overstate the polar distortion, as it did in PbTiO₃ and Sn₂P₂S₆.", "The values leave out spin–orbit coupling.", "The remaining notes are on the crystal's structure and ground state.", "With spin–orbit coupling a gap in r²SCAN is usually too narrow, so it needn't be nearer the real one than the gap without."], "caution": "Some of these results are doubtful; see the notes after them.", "values": {"spontaneous_polarisation_μC_per_cm2": null, "switching_barrier_upper_bound_meV_per_atom": 281, "polar_well_depth_upper_bound_meV_per_atom": 186, "ideal_switching_field_upper_bound_MV_per_cm": 123, "polarisation_by_this_route_μC_per_cm2": 45.1, "its_components_along_the_axes_μC_per_cm2": {"c": -45.1}, "quanta_between_branches_μC_per_cm2": {"c": 29.4}, "shifts_along_the_polarisation_Å": {"Ca": 0.26, "Bi": 0.16, "Nb": 0.48, "O1": -0.09, "O2": -0.18, "O3": 0.23, "O4": -0.09}, "reference_band_gap_eV": 1.42, "reference_energy_above_the_crystal_meV_per_atom": 281, "reference_structure": {"space_group": "P2_1/m", "cell": {"a": 6.705, "b": 5.679, "c": 7.362, "beta": 103.92}, "sites": [["Ca", "2e", 0.0876, 0.25, 0.4016], ["Ca", "2e", 0.717, 0.25, 0.8872], ["Bi", "2e", 0.5768, 0.25, 0.3865], ["Nb", "2e", 0.2093, 0.25, 0.8963], ["O", "2a", 0, 0, 0], ["O", "2b", 0.5, 0, 0], ["O", "4f", 0.1565, 0.0363, 0.7048], ["O", "4f", 0.3265, 0.5051, 0.364]]}}, "structure": {"cell": {"a": 8.998, "b": 12.129, "c": 5.645}, "sites": [["Ca", "8b", 0.197, 0.1044, 0], ["Bi", "4a", 0, 0.4127, 0.0168], ["Nb", "4a", 0, 0.186, 0.4606], ["O", "4a", 0, 0.0499, 0.3107], ["O", "4a", 0, 0.1849, 0.7907], ["O", "8b", 0.1518, 0.4943, 0.7553], ["O", "8b", 0.1643, 0.2528, 0.3299]], "relaxed_in": "r²SCAN", "starting_structure": "a calculated one from the Open Quantum Materials Database"}, "ground_state": {"method": "r²SCAN", "program": "dft", "energy_above_hull_meV_per_atom": 40, "magnetic_order": "none"}, "notes_on_the_results": {"notes": ["The polarisation is given as this route's and not as the crystal's, since the route carries so little charge for its barrier that a field is unlikely to drive it.", "The shifts of the crystal's sites run from the reference to the crystal, and are measured from the mean of the O atoms. The largest shift in any direction is 0.92 Å, of O.", "The path has a gap at every point that was calculated.", "Another reference, in space group Cmcm, lies 300 meV per atom above the crystal. Its unrelaxed path's barrier is 300 meV per atom. By that route the polarisation would be 72.4 μC/cm² along +c, since other atoms end in other places, and so more or less charge is carried across the crystal.", "Another reference, in space group P-1, lies 186 meV per atom above the crystal, so the polar well is at most that deep. Its unrelaxed path's barrier is 490 meV per atom. It gives the same polarisation.", "The search went on to far references, which take a large shear, or a shift of over 1.2 Å for some atom or 0.56 Å as a root mean square, but any that DFT was given couldn't be relaxed, or changed too far as it relaxed.", "The remaining notes are on the crystal's structure and ground state.", "Without spin–orbit coupling, a wide gap in r²SCAN of an oxide of Bi is typically within about 10% of the measured edge of absorption."]}, "run_times": {"this_property": ["r²SCAN relaxation, 7 runs (20 atoms): from 7 s (32 k-points, 2 steps) to 22 s (36 k-points, 13 steps) on 16 vCPUs (AMD EPYC), summing to 93 s.", "r²SCAN relaxation (20 atoms, 32 k-points, 3 steps): 19 s on 4 vCPUs (AMD EPYC).", "r²SCAN single point, 2 runs (20 atoms): 10 s (150 k-points) and 16 s (140 k-points) on 16 vCPUs (AMD EPYC).", "r²SCAN single point, 2 runs (20 atoms): 25 s (144 k-points) and 27 s (120 k-points) on 4 vCPUs (AMD EPYC).", "r²SCAN single point with band energies, 5 runs (20 atoms): from 10 s (36 k-points, bands at 34 k-points) to 13 s (32 k-points, bands at 57 k-points) on 16 vCPUs (AMD EPYC), summing to 59 s.", "r²SCAN single point with band energies, 3 runs (20 atoms): from 12 s (32 k-points, bands at 6 k-points) to 19 s (32 k-points, bands at 20 k-points) on 4 vCPUs (AMD EPYC), summing to 47 s.", "r²SCAN single point with Berry-phase polarisation, 12 runs (20 atoms, 150 k-points): 14 to 40 s each on 16 vCPUs, summing to 4.9 min.", "r²SCAN single point with Berry-phase polarisation, 9 runs (20 atoms): from 21 s (80 k-points) to 33 s (150 k-points) on 4 vCPUs (AMD EPYC), summing to 3.6 min.", "The learned potential PET-OMat, screening of polarisation-switching paths (20 atoms, 4 paths): 37 s on 4 vCPUs (AMD EPYC).", "Together these used 2.5 vCPU-hours."]}}